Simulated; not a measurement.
{"formula": "Ru4RhPt", "space_group": "C2/m", "property": "Bader charges", "method": {"name": "r²SCAN, with Bader's analysis of the density", "program": "our DFT code", "known_error": "In our tests on over 100 crystals, our DFT code's and VASP's mean charges of an element differed by 0.01 e in the median, and by about 0.3 e at most, in perchlorates, where our DFT code's match a calculation with all the electrons."}, "notes": ["A Bader charge is not an oxidation state: in a salt it's usually smaller, and in an alloy it also counts how the atoms share the space.", "Our own script averages the atoms' charges, and gives any maximum of the density on a bond between two like atoms of a non-metal or metalloid to those atoms.", "Electrons between the atoms, as in an electride, count as an atom's unless the density has a maximum there.", "The values leave out spin–orbit coupling."], "values": {"mean_charges_e": {"Ru": 0.16, "Rh": -0.12, "Pt": -0.5}, "mean_basin_volumes_Å3": {"Ru": 13.4, "Rh": 13.8, "Pt": 15.8}}, "structure": {"cell": {"a": 4.647, "b": 8.147, "c": 4.647, "beta": 109.15}, "sites": [["Ru", "4g", 0, 0.3246, 0], ["Ru", "4h", 0, 0.1724, 0.5], ["Rh", "2a", 0, 0, 0], ["Pt", "2d", 0, 0.5, 0.5]], "relaxed_in": "r²SCAN", "starting_structure": "a calculated one from the Alexandria database"}, "ground_state": {"method": "r²SCAN", "program": "our DFT code", "energy_above_hull_meV_per_atom": 53, "magnetic_order": "none"}, "run_times": {"this_property": ["Our DFT code, r²SCAN single point with Bader charges (6 atoms, 972 k-points): 24 s on 4 vCPUs (AMD EPYC)."]}}